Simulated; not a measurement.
{"material": "Ag(111) on AlF₃(11−20) (rhombohedral trifluoride structure)", "family": "metal films on oxides and halides", "design": {"metal": "Ag(111)", "substrate": "AlF3(11-20)"}, "interface": "Ag(111) on AlF₃(11−20) (rhombohedral trifluoride structure)", "metal_structure": "fcc", "model": "A clean film on a clean face, at 0 K. It is strained to a common cell with at least six of its atoms to a layer, and never to a smaller one or a multiple of that, even where the two lattices match, so it usually meets the face at many different sites. The work of adhesion is the work to part them, or twice the metal's surface energy if that is less. The contact angle follows from it by the Young–Dupré equation.", "method": "r²SCAN+rVV10 with PAW at 450 eV, in the DFT code. The learned potential PET-MAD searched for the face's reconstruction and the film's placing, and DFT relaxed the lowest that it found, with the ceramic's lower half held and the film's outer layers rigid. There is no dipole correction. Each material's crystal and surface energy, and an insulator's band edges, were calculated once beforehand, and aren't among this design's timed runs.", "check_against_measurements": {"summary": "The work of adhesion was compared with published wetting, mostly read at second hand (Harding 1970, Ogino 1973, Li 1992, Gladkikh 2015, and others). Nearly all is of liquid drops, whose works were divided by 0.78, the median ratio of the liquids' measured tensions to the calculated surface energies. On 46 pairs, changes were 0.73 J/m² off, against 0.84 for predicting none, but changes of substrate alone were no better than predicting none, and Fe, Co and Ni on silica came out about 1 J/m² too low. So the least change is supported only for a change of metal. A single contact angle, fitted to all pairs, does better, at 0.60. Pairs that reacted in the laboratory were left out, though some are allowed here, such as Ti on MgO. The angle was not scored, and the height and the barrier are unchecked. Three pairs that were found later, on Y₂O₃ and BaTiO₃, were missed by 0.4 to 0.6 J/m², and leave those figures nearly as they are. Only 16 of the listed crystals were compared, so the rest are unchecked, as are films of Sb, Bi and compounds.", "properties": {"work of adhesion": {"bar": "missed, with an error in a change of 0.73 J/m² where at most 0.45 was allowed, and 73% of signs right where 80% were needed", "least_change_taken_as_resolved": "0.8 J/m²"}}, "failed": {"a work of adhesion's change between two substrates": "an error in a change of 0.68 J/m², against a bar of 0.45 and 0.60 for predicting no change"}}, "work_of_adhesion_J_per_m2": 0.27, "work_to_part_J_per_m2": 0.27, "work_to_part_before_sides_relax_J_per_m2": 0.27, "work_to_part_by_PET_MAD_J_per_m2": 0.24, "given_back_as_sides_relax_J_per_m2": {"film": 0.0, "ceramic": 0.0}, "contact_angle_degrees": 141, "metal_surface_energy_J_per_m2": 1.24, "ceramic_surface_energy_mean_of_both_faces_J_per_m2": 1.27, "first_layer_above_highest_ceramic_atom_angstrom": 2.7, "first_layer_to_nearest_ceramic_atom": {"Ag–F": {"least_angstrom": 2.81, "mean_angstrom": 3.22, "film_atoms": 10, "film_atoms_near_the_least": 4, "near_means_within_angstrom": 0.35}, "Ag–Al": {"least_angstrom": 4.06, "mean_angstrom": 4.47, "film_atoms": 10, "film_atoms_near_the_least": 5, "near_means_within_angstrom": 0.35}}, "in_the_top_angstrom_of_a_cell_of_the_bare_face": "3 F", "area_angstrom2": 69.3, "film_principal_strains": [0.0161, -0.0523], "angle_as_laid_between_film_shortest_in_plane_bond_and_face_shortest_repeat_degrees": 28.2, "k_mesh": [5, 2, 1], "electron_barrier_with_HSE06_edges_eV": 1.43, "ceramic_HSE06_gap_on_its_mesh_eV": 10.71, "barrier_range_over_the_middle_atoms_eV": 0.19, "barrier_definition": "The bulk's HSE06 conduction edge, lined up on the electrostatic potential at the slab's middle atoms, less the slab's r²SCAN+rVV10 Fermi level. The range is the span of those atoms' line-ups. That span is between single sites of a thin, relaxed slab, and isn't the mean's error. In 173 test designs the innermost atoms alone moved the mean by at most about 0.25 eV.", "bulk_HSE06_and_r2SCAN_edges_seconds_on_16_CPUs": 45, "crystals": ["AlF₃ is indexed in R-3c, with a = 4.802 Å, c = 12.491 Å, as DFT relaxed it. It started from the Crystallography Open Database's entry 1000467, which PET-MAD relaxed first."], "structure_relaxed_by_PET_MAD": {"cell_angstrom": [[0.284, 4.994, 0.0], [-13.867, 0.0, 0.0], [0.0, 0.0, 30.652]], "elements": ["F", "F", "F", "F", "F", "F", "Al", "Al", "Al", "Al", "F", "F", "F", "F", "F", "F", "F", "F", "F", "F", "F", "F", "Al", "Al", "Al", "Al", "F", "F", "F", "F", "F", "F", "F", "F", "F", "F", "F", "F", "Al", "Al", "Al", "Al", "F", "F", "F", "F", "F", "F", "F", "F", "F", "F", "F", "F", "Al", "Al", "Al", "Al", "F", "F", "F", "F", "F", "F", "Ag", "Ag", "Ag", "Ag", "Ag", "Ag", "Ag", "Ag", "Ag", "Ag", "Ag", "Ag", "Ag", "Ag", "Ag", "Ag", "Ag", "Ag", "Ag", "Ag", "Ag", "Ag", "Ag", "Ag", "Ag", "Ag", "Ag", "Ag", "Ag", "Ag", "Ag", "Ag", "Ag", "Ag", "Ag", "Ag", "Ag", "Ag", "Ag", "Ag"], "positions_angstrom": [[-3.936, 0.872, 5.5], [-10.87, 0.872, 5.5], [-6.182, 4.122, 5.5], [-13.116, 4.122, 5.5], [-1.734, 0.0, 6.392], [-8.668, 0.0, 6.392], [-13.571, 4.937, 6.85], [-6.637, 4.937, 6.85], [-3.481, 0.057, 6.85], [-10.415, 0.057, 6.85], [-4.917, 4.994, 7.476], [-11.851, 4.994, 7.476], [-0.208, 1.531, 7.646], [-7.142, 1.531, 7.646], [-2.976, 3.464, 7.646], [-9.909, 3.464, 7.646], [-0.15, 3.963, 8.249], [-7.084, 3.963, 8.249], [-3.035, 1.031, 8.248], [-9.968, 1.031, 8.248], [-5.059, 2.497, 8.707], [-11.992, 2.497, 8.707], [-3.332, 2.525, 9.167], [-10.266, 2.525, 9.167], [-13.719, 2.47, 9.167], [-6.786, 2.47, 9.167], [-1.592, 2.497, 9.636], [-8.526, 2.497, 9.636], [-6.526, 0.996, 10.129], [-13.46, 0.996, 10.129], [-3.591, 3.998, 10.129], [-10.524, 3.998, 10.129], [-3.714, 1.544, 10.67], [-10.649, 1.544, 10.669], [-6.402, 3.45, 10.668], [-13.337, 3.451, 10.668], [-1.448, 4.997, 11.131], [-8.382, 4.996, 11.128], [-13.572, 4.968, 11.554], [-6.639, 4.967, 11.551], [-3.475, 0.027, 11.552], [-10.409, 0.028, 11.552], [-5.199, -0.0, 12.055], [-12.132, -0.0, 12.055], [-0.292, 1.468, 12.515], [-7.227, 1.468, 12.508], [-2.883, 3.53, 12.517], [-9.814, 3.53, 12.512], [-0.067, 4.058, 13.138], [-7.001, 4.06, 13.136], [-3.111, 0.938, 13.136], [-10.046, 0.943, 13.132], [-5.054, 2.501, 13.283], [-11.987, 2.501, 13.297], [-3.327, 2.532, 13.878], [-10.258, 2.538, 13.876], [-13.713, 2.464, 13.876], [-6.779, 2.463, 13.866], [-1.588, 2.5, 14.393], [-8.517, 2.491, 14.387], [-3.796, 3.237, 15.316], [-10.706, 3.288, 15.298], [-6.315, 1.744, 15.303], [-13.257, 1.733, 15.307], [-6.37, 7.254, 17.942], [-5.124, 4.753, 17.986], [-9.14, 7.24, 17.966], [-7.899, 4.748, 17.973], [-11.914, 7.242, 17.935], [-10.668, 4.748, 17.961], [-14.689, 7.247, 17.963], [-13.448, 4.74, 17.97], [-17.455, 7.245, 17.948], [-16.212, 4.752, 17.954], [-6.489, 3.868, 20.385], [-4.957, 6.374, 20.377], [-9.263, 3.871, 20.396], [-7.728, 6.372, 20.388], [-12.035, 3.865, 20.378], [-10.507, 6.367, 20.378], [-14.81, 3.872, 20.393], [-13.277, 6.37, 20.385], [-17.581, 3.872, 20.388], [-16.053, 6.371, 20.383], [-6.319, 5.483, 22.799], [-5.074, 2.986, 22.799], [-9.092, 5.483, 22.799], [-7.847, 2.986, 22.799], [-11.866, 5.483, 22.799], [-10.621, 2.986, 22.799], [-14.639, 5.483, 22.799], [-13.394, 2.986, 22.799], [-17.413, 5.483, 22.799], [-16.168, 2.986, 22.799], [-6.224, 7.148, 25.152], [-4.979, 4.65, 25.152], [-8.998, 7.148, 25.152], [-7.753, 4.65, 25.152], [-11.771, 7.148, 25.152], [-10.526, 4.65, 25.152], [-14.544, 7.148, 25.152], [-13.3, 4.65, 25.152], [-17.318, 7.148, 25.152], [-16.073, 4.65, 25.152]]}, "structure_relaxed_by_DFT": {"cell_angstrom": [[0.284, 4.994, 0.0], [-13.867, 0.0, 0.0], [0.0, 0.0, 30.652]], "elements": ["F", "F", "F", "F", "F", "F", "Al", "Al", "Al", "Al", "F", "F", "F", "F", "F", "F", "F", "F", "F", "F", "F", "F", "Al", "Al", "Al", "Al", "F", "F", "F", "F", "F", "F", "F", "F", "F", "F", "F", "F", "Al", "Al", "Al", "Al", "F", "F", "F", "F", "F", "F", "F", "F", "F", "F", "F", "F", "Al", "Al", "Al", "Al", "F", "F", "F", "F", "F", "F", "Ag", "Ag", "Ag", "Ag", "Ag", "Ag", "Ag", "Ag", "Ag", "Ag", "Ag", "Ag", "Ag", "Ag", "Ag", "Ag", "Ag", "Ag", "Ag", "Ag", "Ag", "Ag", "Ag", "Ag", "Ag", "Ag", "Ag", "Ag", "Ag", "Ag", "Ag", "Ag", "Ag", "Ag", "Ag", "Ag", "Ag", "Ag", "Ag", "Ag"], "positions_angstrom": [[-3.936, 0.872, 5.5], [-10.87, 0.872, 5.5], [-6.182, 4.122, 5.5], [-13.116, 4.122, 5.5], [-1.734, 0.0, 6.392], [-8.668, 0.0, 6.392], [-13.571, 4.937, 6.85], [-6.637, 4.937, 6.85], [-3.481, 0.057, 6.85], [-10.415, 0.057, 6.85], [-4.917, 4.994, 7.476], [-11.851, 4.994, 7.476], [-0.208, 1.531, 7.646], [-7.142, 1.531, 7.646], [-2.976, 3.464, 7.646], [-9.909, 3.464, 7.646], [-0.15, 3.963, 8.249], [-7.084, 3.963, 8.249], [-3.035, 1.031, 8.248], [-9.968, 1.031, 8.248], [-5.059, 2.497, 8.707], [-11.992, 2.497, 8.707], [-3.332, 2.525, 9.167], [-10.266, 2.525, 9.167], [-13.719, 2.47, 9.167], [-6.786, 2.47, 9.167], [-1.592, 2.497, 9.636], [-8.526, 2.497, 9.636], [-6.526, 0.996, 10.129], [-13.46, 0.996, 10.129], [-3.591, 3.998, 10.129], [-10.524, 3.998, 10.129], [-3.71, 1.525, 10.636], [-10.644, 1.525, 10.635], [-6.409, 3.468, 10.636], [-13.342, 3.469, 10.636], [-1.45, 4.994, 11.11], [-8.383, 4.996, 11.109], [-13.58, 4.963, 11.582], [-6.646, 4.964, 11.581], [-3.471, 0.03, 11.582], [-10.405, 0.032, 11.582], [-5.201, -0.002, 12.03], [-12.134, -0.001, 12.031], [-0.292, 1.463, 12.506], [-7.226, 1.46, 12.511], [-2.892, 3.53, 12.506], [-9.823, 3.53, 12.502], [-0.069, 4.025, 13.103], [-7.002, 4.027, 13.105], [-3.117, 0.966, 13.104], [-10.05, 0.971, 13.103], [-5.061, 2.491, 13.276], [-11.993, 2.495, 13.285], [-3.339, 2.551, 13.903], [-10.271, 2.558, 13.904], [-13.716, 2.44, 13.907], [-6.783, 2.444, 13.904], [-1.594, 2.493, 14.375], [-8.527, 2.494, 14.375], [-3.814, 3.422, 15.231], [-10.734, 3.456, 15.216], [-6.303, 1.616, 15.255], [-13.245, 1.583, 15.237], [-6.413, 7.277, 17.96], [-5.165, 4.775, 17.966], [-9.181, 7.265, 17.958], [-7.939, 4.772, 17.946], [-11.956, 7.272, 17.963], [-10.707, 4.78, 17.951], [-14.733, 7.278, 17.957], [-13.49, 4.77, 17.956], [-17.5, 7.27, 17.964], [-16.251, 4.787, 17.949], [-6.505, 3.873, 20.336], [-4.976, 6.373, 20.337], [-9.278, 3.872, 20.34], [-7.748, 6.37, 20.342], [-12.05, 3.875, 20.332], [-10.524, 6.37, 20.336], [-14.825, 3.873, 20.341], [-13.297, 6.37, 20.34], [-17.596, 3.876, 20.338], [-16.069, 6.372, 20.342], [-6.288, 5.463, 22.714], [-5.043, 2.966, 22.714], [-9.061, 5.463, 22.714], [-7.816, 2.966, 22.714], [-11.834, 5.463, 22.714], [-10.59, 2.966, 22.714], [-14.608, 5.463, 22.714], [-13.363, 2.966, 22.714], [-17.382, 5.463, 22.714], [-16.137, 2.966, 22.714], [-6.193, 7.128, 25.066], [-4.948, 4.631, 25.066], [-8.966, 7.128, 25.066], [-7.722, 4.631, 25.066], [-11.74, 7.128, 25.066], [-10.495, 4.631, 25.066], [-14.513, 7.128, 25.066], [-13.268, 4.631, 25.066], [-17.287, 7.128, 25.066], [-16.042, 4.631, 25.066]]}, "run_times": ["search of a film's placings with PET-MAD (104 atoms): 39 s on 16 vCPUs (AMD EPYC).", "r²SCAN+rVV10 relaxation of a slab, 5 runs (40 to 104 atoms): 51 to 235 s each on 16 vCPUs (AMD EPYC, Intel Xeon).", "r²SCAN+rVV10 levels of a slab (104 atoms): 183 s on 16 vCPUs (Intel Xeon)."]}